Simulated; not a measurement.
{"formula": "Na2In2GeSe6", "space_group": "Cc", "property": "relaxed structure and ground state", "method": {"name": "revPBE", "program": "dft", "in_general": "The crystal is relaxed with density functional theory in a plane-wave PAW code, using revPBE, a GGA functional, with spin. DFT starts from a learned potential's guess (PET-MAD or PET-OMat) where that lies near the starting structure, and from the starting structure too where the guess goes far. A few collinear magnetic orders are tried wherever a moment survives, and the relaxation keeps the starting symmetry unless such an order lowers it. All this is at 0 K, for perfectly ordered crystals, without zero-point energy, spin–orbit coupling, a Hubbard U or long-range dispersion forces."}, "values": {"volume_Å3_per_atom": 32.2, "density_g_per_cm3": 3.85, "formation_energy_eV_per_atom": -0.685, "band_gap_eV": 1.49, "least_direct_gap_eV": 1.5, "magnetic_order": "none"}, "structure": {"cell": {"a": 13.024, "b": 8.598, "c": 13.309, "beta": 108.09}, "sites": [["Na", "4a", 0, 0.0741, 0], ["Na", "4a", 0.2228, 0.2903, 0.6805], ["In", "4a", 0.0416, 0.4185, 0.319], ["In", "4a", 0.3647, 0.0537, 0.0182], ["Ge", "4a", 0.2972, 0.2147, 0.261], ["Se", "4a", 0.0238, 0.2804, 0.4892], ["Se", "4a", 0.2224, 0.0005, 0.8269], ["Se", "4a", 0.2237, 0.2302, 0.0736], ["Se", "4a", 0.2526, 0.4498, 0.3384], ["Se", "4a", 0.4234, 0.1984, 0.6359], ["Se", "4a", 0.4908, 0.2208, 0.3104]], "relaxed_in": "revPBE", "starting_structure": "a measured one from the Crystallography Open Database", "before_relaxation": {"space_group": "Cc", "cell": {"a": 12.707, "b": 8.116, "c": 12.76, "beta": 108.7}, "sites": [["Na", "4a", 0, 0.0736, 0], ["Na", "4a", 0.2173, 0.317, 0.6601], ["In", "4a", 0.0325, 0.4233, 0.3082], ["In", "4a", 0.3487, 0.0663, 0.0032], ["Ge", "4a", 0.2877, 0.2244, 0.2525], ["Se", "4a", 0.0147, 0.2762, 0.4789], ["Se", "4a", 0.208, 0.006, 0.8069], ["Se", "4a", 0.2128, 0.2582, 0.0606], ["Se", "4a", 0.2452, 0.4588, 0.341], ["Se", "4a", 0.4122, 0.1953, 0.6214], ["Se", "4a", 0.4817, 0.2344, 0.2987]]}}, "measured": ["Measured at an unlisted temperature: a = 12.707 Å, b = 8.116 Å, c = 12.760 Å and β = 108.70° (Zhou et al., Dalton Transactions, 2016; COD 7038848). The relaxed volume is 13.7% larger. In the measured cell, the relaxed fractional coordinates put every atom within 0.26 Å of its measured place."], "notes_on_the_results": {"notes": ["Relaxed Na₂In₂GeSe₆: space group Cc, 22 atoms in the primitive cell, 32.20 Å³ per atom, 3.85 g/cm³", "Neighbours: Na1 has 5 Se at 3.03 to 3.28 Å [distorted NaSe₅ trigonal bipyramid]. Na2 has 4 Se at 2.96 to 3.16 Å [NaSe₄, with angles of 95 to 120°]. In1 and In2 have 4 Se at 2.63 to 2.69 Å [InSe₄ tetrahedron, angles 92 to 116°]. Ge has 4 Se (2 at 2.38, 1 at 2.40 and 1 at 2.42 Å) [GeSe₄ tetrahedron, angles 104 to 116°]. Se1 and Se5 have 2 In at 2.63 to 2.64 Å (99 to 102° apart) and 2 Na at 2.96 to 3.07 Å. Se2, Se3 and Se6 have 1 Ge at 2.38 to 2.40 Å, 1 In at 2.66 to 2.68 Å (Ge–Se–In 100 to 104°) and 1 Na at 3.05 to 3.16 Å. Se4 has 1 Ge at 2.42 Å, 1 In at 2.69 Å and 2 Na at 3.01 and 3.28 Å. The shortest In–Ge distance is 3.86 Å and Na–Ge 3.90 Å.", "DFT ends in this structure both from the starting structure and from a learned potential's guess.", "Formation energy: −0.685 eV per atom, from bcc Na (space group Im-3m), tetragonal In (space group I4/mmm), Ge (space group Fd-3m) and trigonal Se (space group P3_121).", "Magnetism: no moments survive from a start with parallel spins.", "Band gap (revPBE): 1.49 eV, indirect, from a point near k = (0, 0.14, 0) to Γ. At their nearest, the two edges' k-points lie 0.10 Å⁻¹ apart. The least direct gap is 1.50 eV, at Γ. Here k is in the reciprocal axes of the conventional cell."]}, "run_times": {"this_calculation": ["The learned potential PET-MAD, first guess at the structure, which DFT may not use (22 atoms): 12 s on 4 vCPUs (AMD EPYC).", "revPBE single point, 2 runs (22 atoms, 18 k-points, spin-polarised): 67 s each on 4 vCPUs (AMD EPYC).", "revPBE single point (22 atoms, 64 k-points): 46 s on 16 vCPUs (Intel Xeon).", "revPBE relaxation, 2 runs (22 atoms, 7 steps): 17 s (18 k-points) and 21 s (15 k-points) on 16 vCPUs (AMD EPYC).", "revPBE single point with band energies, 2 runs (22 atoms, 18 k-points): 21 s (bands at 51 k-points) and 48 s (bands at 29 k-points) on 16 vCPUs.", "revPBE single point with band energies (22 atoms, 18 k-points, bands at 10 k-points): 29 s on 4 vCPUs (AMD EPYC).", "Together these used 52 vCPU-minutes."]}}